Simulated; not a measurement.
{"formula": "MnS2", "space_group": "C2/m", "property": "electric field gradients and quadrupole couplings", "method": {"name": "r²SCAN+rVV10", "program": "dft", "known_error": "In our tests on 74 crystals, none a known magnet or with a U, 83 quadrupole couplings lay typically 10% from the measured ones, but small ones can be far off, and in four salts with nearly degenerate d orbitals Fe's Mössbauer splittings were mostly 1.6 to 3 times too large."}, "notes": ["The gradients are for atoms at rest. Vzz is the tensor's principal value of largest size. A coupling is the size of eQVzz/h, for the isotope's tabulated quadrupole moment Q (Stone, IAEA, INDC(NDS)-0833, 2021).", "The remaining notes are on the crystal's structure and ground state.", "A non-collinear magnetic order, of which none was calculated, may be lower.", "Without a U, the gap in r²SCAN+rVV10 of a compound with moments on an open d shell can be several times too narrow.", "r²SCAN+rVV10 can choose the wrong magnetic order, or give one to a crystal that really has none."], "caution": "Some of these results are doubtful; see the notes after them.", "values": {"sites": {"Mn": {"Vzz_1e21_V_per_m2": -0.55, "asymmetry": 0.89, "Vzz_axis": "at 43° to its shortest bond (to S)", "isotope": "55Mn", "quadrupole_coupling_size_MHz": 4.38, "highest_NQR_line_MHz": 1.18}, "S": {"Vzz_1e21_V_per_m2": -2.64, "asymmetry": 0.05, "isotope": "33S", "quadrupole_coupling_size_MHz": 4.43, "highest_NQR_line_MHz": 2.22}}}, "structure": {"cell": {"a": 5.745, "b": 3.342, "c": 6.083, "beta": 108.34}, "sites": [["Mn", "2a", 0, 0, 0], ["S", "4i", 0.2581, 0, 0.7709]], "relaxed_in": "r²SCAN+rVV10", "starting_structure": "a guess, made by putting other elements into another crystal's structure, and relaxing or resizing it with learned potentials"}, "ground_state": {"method": "r²SCAN+rVV10", "program": "dft", "energy_above_hull_meV_per_atom": 0, "magnetic_order": "antiferromagnetic"}, "notes_on_the_results": {"notes": ["By Löwdin's projections, Mn's d orbitals hold 5.42 electrons, and dxy + dx²−y² − (dxz + dyz)/2 − dz² is 0.00, with z along the axis of Vzz. These counts move charge from anions to cations, so they compare only between sites with like neighbours, and to about 0.03 electron. A positive imbalance makes Vzz more positive, but uneven p orbitals, which aren't counted, often outweigh it.", "The gradients are those of the magnetic state, whose order, uneven filling of the orbitals or slight distortion can give a site a gradient or an asymmetry that the structure's symmetry forbids. Where it makes a site's atoms differ, the largest is given. Vzz runs from −2.64 to −2.53 at S. An NQR line leaves out the hyperfine field of that order, which would split it.", "Where the asymmetry is near 1, Vzz's sign and axis say little.", "The remaining notes are on the crystal's structure and ground state.", "The crystal's structure is within 0.1 Å of space group R-3m.", "In its magnetic order, a distortion shifts atoms by up to 0.02 Å, which is averaged out in the structure that is given."]}, "run_times": {"this_property": ["r²SCAN+rVV10 single point with electric field gradients (12 atoms, 192 k-points, spin-polarised): 19 s on 16 vCPUs (Intel Xeon).", "r²SCAN+rVV10 single point (12 atoms, 192 k-points, spin-polarised): 24 s on 16 vCPUs (AMD EPYC).", "Together these used 11 vCPU-minutes."]}}